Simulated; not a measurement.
{"formula": "Ir6Al2B", "space_group": "Fm-3m", "property": "Bader charges", "method": {"name": "r²SCAN, with Bader's analysis of the density", "program": "our DFT code", "known_error": "In our tests on over 100 crystals, our DFT code's and VASP's mean charges of an element differed by 0.01 e in the median, and by about 0.3 e at most, in perchlorates, where our DFT code's match a calculation with all the electrons."}, "notes": ["A Bader charge is not an oxidation state: in a salt it's usually smaller, and in an alloy it also counts how the atoms share the space.", "Our own script averages the atoms' charges, and gives any maximum of the density on a bond between two like atoms of a non-metal or metalloid to those atoms.", "Electrons between the atoms, as in an electride, count as an atom's unless the density has a maximum there.", "The values leave out spin–orbit coupling."], "structure": {"cell": {"a": 7.869}, "sites": [["Ir", "24e", 0.2585, 0, 0], ["Al", "8c", 0.25, 0.25, 0.25], ["B", "4a", 0, 0, 0]], "relaxed_in": "r²SCAN", "starting_structure": "a calculated one from the Alexandria database"}, "values": {"mean_charges_e": {"Ir": -0.79, "Al": 2.19, "B": 0.36}, "mean_basin_volumes_Å3": {"Ir": 17.9, "Al": 5.1, "B": 4.5}}, "ground_state": {"method": "r²SCAN", "program": "our DFT code", "energy_above_hull_meV_per_atom": 87, "magnetic_order": "none"}, "notes_on_the_results": {"notes": ["The remaining notes are on the crystal's structure and ground state.", "Spin–orbit coupling takes the ground state's density of states at the Fermi level from 0.45 to 0.56 per eV per atom."]}, "run_times": {"this_property": ["Our DFT code, r²SCAN single point with Bader charges (9 atoms, 9×9×9 k-mesh): 30 s on 4 vCPUs (Intel Xeon)."]}}